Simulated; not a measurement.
{"formula": "Na8GeAs4", "space_group": "Fd-3m", "property": "self-trapping of a carrier as a small polaron", "of": {"carrier": "electron"}, "method": {"name": "r²SCAN supercell at one k-point, searched from several distortions in PBEsol, with the carrier's self-interaction avoided by taking its energy from an orbital of the distorted, neutral cell and its forces from a run with a twentieth of it, and corrected for the cell's size", "program": "VASP 6.6.1, with our DFT code for the permittivities, and pydefect 0.10.1 for the correction", "known_error": "In 34 cases in oxides and halides, of which only three were free holes, it agreed with measurement on whether a carrier traps itself."}, "notes": ["A starting distortion around a single atom was calculated for Ge and Na, and for no other element."], "caution": "The crystal's structure or ground state is in some doubt; see the notes after the results.", "values": {"trapping_energy_eV": 0.0}, "structure": {"origin_choice": 2, "cell": {"a": 13.732}, "sites": [["Na", "16c", 0, 0, 0], ["Na", "48f", 0.3986, 0.125, 0.125], ["Ge", "8a", 0.125, 0.125, 0.125], ["As", "32e", 0.2304, 0.2304, 0.2304]], "relaxed_in": "r²SCAN", "starting_structure": "a guess, made by putting other elements into another crystal's structure, and relaxing or resizing it with learned potentials"}, "ground_state": {"method": "r²SCAN", "program": "our DFT code", "energy_above_hull_meV_per_atom": 0, "magnetic_order": "none"}, "notes_on_the_results": {"notes": ["The supercell has 52 atoms, and its images lie 9.7 Å apart. In that cell, at one mean-value k-point, away from Γ, VASP relaxed three starting distortions with PBEsol, in which none bound the electron, and then the likeliest that hadn't stayed localised with r²SCAN. In r²SCAN, at that k-point, the undistorted cell's lowest empty orbital is 52% on As, 37% on Ge and 12% on Na, counting only what lies within spheres about the atoms, which would miss much of it if it is s-like.", "No self-trapped electron was found. Held on and around one Ge (one with 4 As neighbours), it costs 0.69 eV more than a free electron at the conduction-band bottom, and is on the verge of spreading out. So the trapping energy is given as 0. A large polaron, wider than the cell, isn't ruled out.", "The remaining notes are on the crystal's structure and ground state.", "In r²SCAN, a gap as narrow as this crystal's is often half the real one, or less."]}, "run_times": {"this_property": ["Our DFT code, r²SCAN single point (26 atoms, 16 k-points): 12 s on 4 vCPUs (Intel Xeon).", "Our DFT code, r²SCAN DFPT permittivity and Born charges with their ground state (26 atoms, 16 k-points): 5.1 min on 16 vCPUs (AMD EPYC).", "Our DFT code, r²SCAN DFPT Γ-point phonons with their ground state (26 atoms, 16 k-points): 27 min on 16 vCPUs (Intel Xeon).", "pydefect, finite-size charge corrections, 4 runs: 3 to 4 s each on 4 vCPUs (AMD EPYC), summing to 14 s."]}}